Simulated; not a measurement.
{"formula": "Y2PdGa6", "space_group": "Fm-3m", "property": "electric field gradients and quadrupole couplings", "method": {"name": "r²SCAN", "program": "dft", "known_error": "In our tests on 74 crystals, 83 quadrupole couplings of various elements lay typically 10% from the measured ones, and within 25% four times in five, though small ones can be far off."}, "notes": ["The gradients are for atoms at rest. Vzz is the tensor's principal value of largest size. A coupling is the size of eQVzz/h, for the isotope's tabulated quadrupole moment Q (Stone, IAEA, INDC(NDS)-0833, 2021)."], "caution": "Some of these results are doubtful; see the notes after them.", "values": {"sites": {"Y": {"Vzz_1e21_V_per_m2": 0.0}, "Pd": {"Vzz_1e21_V_per_m2": 0.0}, "Ga": {"Vzz_1e21_V_per_m2": -0.56, "asymmetry": 0.0, "Vzz_axis": "along ⟨100⟩ (towards a neighbouring Pd)", "isotope": "69Ga", "quadrupole_coupling_size_MHz": 2.31, "highest_NQR_line_MHz": 1.15}}}, "structure": {"cell": {"a": 8.753}, "sites": [["Y", "8c", 0.25, 0.25, 0.25], ["Pd", "4a", 0, 0, 0], ["Ga", "24e", 0.2855, 0, 0]], "relaxed_in": "r²SCAN", "starting_structure": "a guess, made by putting other elements into another crystal's structure, and relaxing or resizing it with learned potentials"}, "ground_state": {"method": "r²SCAN", "program": "dft", "energy_above_hull_meV_per_atom": 23, "magnetic_order": "none"}, "notes_on_the_results": {"notes": ["At Ga, a coarser mesh of k-points changes the gradient by 15%.", "Among the atoms of Ga, Vzz lies along 3 different directions.", "By Löwdin's projections, Ga's p orbital along the axis of Vzz holds 0.73 electrons, and the two across it 0.73 each on average. These counts move charge from anions to cations, so they compare only between sites with like neighbours, and to about 0.03 electron. In our tests an imbalance of under 0.2 electron followed the gradient poorly."]}, "run_times": {"this_property": ["r²SCAN single point with electric field gradients, 2 runs (9 atoms): 12 s (11×11×11 k-mesh) and 15 s (13×13×13 k-mesh) on 4 vCPUs (AMD EPYC).", "r²SCAN single point (9 atoms, 8×8×8 k-mesh): 11 s on 4 vCPUs (AMD EPYC).", "Together these used 2.5 vCPU-minutes."]}}